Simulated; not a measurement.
{"formula": "La2WO6", "space_group": "C2/c", "property": "relaxed structure and formation energy", "method": {"name": "r²SCAN", "program": "dft", "known_error": "On oxides and halides in our tests, it missed measured formation enthalpies by 0.07 eV per atom and volumes by 1% on average. Its competing phases and elements may have used any of our builds. Put on one zero, their energies agreed within 0.13 meV per atom in nine of ten, but about one magnetic run in fifty ended in another state."}, "notes": ["A learned potential took the relaxation's first steps, and DFT finished it. No distortion of lower symmetry was looked for, except any that an order of spins or orbitals brings, so the crystal may be unstable against one.", "The values with spin–orbit coupling rest on a further run, with no atom moved. All the others leave it out.", "The hull is built from a list of measured and predicted phases of these elements, in the same method. Most of those were relaxed by a learned potential and then loosely by DFT, which in a few left the potential's cell as it was.", "In our tests the cohesive energies of 22 transition metals missed by 0.4 eV per atom on average, and a compound carries its elements' errors in proportion.", "A label such as La1 counts that element's sites, in the structure's order.", "The formation energy is relative to double hcp La, bcc W and O₂ molecules.", "In a wide-gap oxide of Ti, V, Nb, Ta, Mo or W, the gap in r²SCAN is typically 0 to 15% below the measured edge of absorption, by our tests."], "values": {"formation_energy_eV_per_atom": -3.276, "energy_above_hull_meV_per_atom": 0, "cohesive_energy_eV_per_atom": 6.93, "band_gap_eV": 3.4, "gap_is_direct": false, "least_direct_gap_eV": 3.47, "density_g_per_cm3": 7.0, "volume_Å3_per_atom": 14.7, "magnetic_order": "none", "formation_energy_with_spin_orbit_eV_per_atom": -3.27, "band_gap_with_spin_orbit_eV": 3.37, "least_direct_gap_with_spin_orbit_eV": 3.43, "dimensions_of_bonding": 3, "is_polar": false, "nearest_neighbours_Å": {"W–O": 1.8, "La–O": 2.32}, "neighbours": {"La1": "8 O (6 at 2.38 to 2.50 and 2 at 2.83 Å) [distorted LaO₈ cube]", "La2": "8 O at 2.36 to 2.61 Å", "La3": "8 O at 2.32 to 2.84 Å", "W": "5 O (4 at 1.80 to 1.84 and 1 at 2.11 Å) [WO₅ trigonal bipyramid]", "O1": "1 W at 2.11 Å and 3 La (1 at 2.36, 1 at 2.46 and 1 at 2.48 Å)", "O2, O5 and O6": "1 W at 1.80 to 1.84 Å and 2 La at 2.52 to 2.69 Å", "O3": "4 La at 2.32 to 2.50 Å", "O4": "1 W at 1.83 Å and 3 La (1 at 2.61, 1 at 2.83 and 1 at 2.84 Å)"}, "shortest_distances_of_other_pairs_Å": {"La–W": 3.53, "La–La": 3.83, "W–W": 3.98}, "lowest_mixture_of_other_formulas": [{"formula": "La2W2O9", "space_group": "P2_1/c", "share_of_atoms": 0.578, "formation_energy_eV_per_atom": -3.036, "structure_is_by_analogy": true}, {"formula": "La6WO12", "space_group": "R-3", "share_of_atoms": 0.422, "formation_energy_eV_per_atom": -3.503, "structure_is_from": "the Materials Project"}], "energy_above_that_mixture_meV_per_atom": -42}, "measured": ["Measured on La2WO6 (phase not stated): formation enthalpy -2807 kJ/mol.", "Measured on La2WO6 (phase not stated): formation enthalpy -3.233 eV/atom.", "Measured on La2WO6 (Pmn21): volume 15.04 Å³/atom (298 K, diffraction)."], "structure": {"cell": {"a": 16.93, "b": 11.622, "c": 5.643, "beta": 107.56}, "sites": [["La", "4e", 0, 0.1116, 0.25], ["La", "4e", 0, 0.6307, 0.25], ["La", "8f", 0.1751, 0.1153, 0.888], ["W", "8f", 0.152, 0.3527, 0.4398], ["O", "8f", 0.0782, 0.2421, 0.5826], ["O", "8f", 0.0817, 0.462, 0.481], ["O", "8f", 0.0931, 0.0134, 0.0773], ["O", "8f", 0.106, 0.2792, 0.143], ["O", "8f", 0.2279, 0.4437, 0.3622], ["O", "8f", 0.2288, 0.2973, 0.7225]], "relaxed_in": "r²SCAN", "before_relaxation": {"source": "a calculated one from the Materials Project", "space_group": "C2/c", "cell": {"a": 17.062, "b": 11.705, "c": 5.681, "beta": 107.18}, "sites": [["La", "4e", 0, 0.1107, 0.25], ["La", "4e", 0, 0.631, 0.25], ["La", "8f", 0.1747, 0.1152, 0.8884], ["W", "8f", 0.1521, 0.3517, 0.436], ["O", "8f", 0.0786, 0.2415, 0.5798], ["O", "8f", 0.0803, 0.4624, 0.4767], ["O", "8f", 0.0928, 0.0137, 0.0777], ["O", "8f", 0.1055, 0.2784, 0.1331], ["O", "8f", 0.2281, 0.446, 0.3541], ["O", "8f", 0.2303, 0.2971, 0.7226]]}}, "notes_on_the_results": {"notes": ["Through its 8 O, La1 shares edges with 10 La and 2 W. Through its 8 O, La2 shares edges with 6 La and 2 W, and corners with 4 W. Through its 8 O, La3 shares edges with 7 La and 1 W, and corners with 4 W. Through its 5 O, W shares edges with 3 La, and corners with 6 La.", "The La₂W₂O₉ in the mixture lies 4 meV per atom below a measured form, which is in space group P-1 (COD 1507758).", "Another structure of this formula, one from the Materials Project in space group P2_12_12_1, lies 2 meV per atom above the crystal, which counts as a tie, and has nearly the same volume.", "No moments survive from a start with parallel spins.", "The band gap is indirect, from Γ to the zone-boundary point k = (0.5, 0.5, −0.5). The least direct gap lies at the zone-boundary point k = (1, 0, 0). Here k is in the reciprocal axes of the conventional cell."]}, "run_times": {"relaxation_and_ground_state": ["The learned potential PET-MAD, first guess at the structure, which DFT may not use (36 atoms): 20 s on 4 vCPUs (AMD EPYC).", "r²SCAN single point, 2 runs (36 atoms): 16 s (75 k-points) and 17 s (24 k-points, spin-polarised) on 16 vCPUs (AMD EPYC).", "r²SCAN single point (36 atoms, 12 k-points): 18 s on 4 vCPUs (AMD EPYC).", "r²SCAN relaxation (36 atoms, 24 k-points, 8 steps): 21 s on 16 vCPUs (AMD EPYC).", "r²SCAN single point with band energies, 2 runs (36 atoms, 24 k-points): 13 s (bands at 26 k-points) and 17 s (bands at 35 k-points) on 16 vCPUs (AMD EPYC).", "r²SCAN+SOC single point with band energies (36 atoms, 12 k-points, bands at 11 k-points): 28 s on 16 vCPUs (AMD EPYC).", "Together these used 32 vCPU-minutes."]}}